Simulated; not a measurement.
{"formula": "CuI", "space_group": "F-43m", "property": "the gap in a hybrid whose share of exact exchange follows the crystal's screening", "method": {"name": "a dielectric-dependent hybrid, starting from the crystal as relaxed in r²SCAN+rVV10", "program": "dft", "run_in": "DD-r²SCANH with spin–orbit coupling", "in_general": "DD-r²SCANH is r²SCAN with a share 1/ε∞ of exact exchange at every range. Elements beyond Ni bring spin–orbit coupling, except beside some lanthanides. Zero-point motion, narrowing wide gaps by up to 1 eV, is omitted. Allowing for both, over 39 solids (Riemelmoser et al., 2026, Nat. Commun. 17, 8323) its mean error was 0.1 eV for gaps under 4.5 eV and 0.4 above. HSE06 rivals it only below 2 eV. The DFT code gives the permittivity and the levels, and our own scripts find the band edges among them.", "caveats": ["This hybrid has no fitted number, but its authors chose r²SCAN as its base by agreement with measured band gaps, and this crystal may have been among those compared."]}, "notes": ["That share is the inverse of the electronic permittivity, which by perturbation theory in r²SCAN is 5.76."], "values": {"band_gap_by_DD-r²SCANH_in_eV": 2.91, "excess_of_the_least_direct_gap_over_the_band_gap_by_DD-r²SCANH_in_eV": 0, "electronic_permittivity_by_r²SCAN": 5.76}, "structure": {"cell": {"a": 5.981}, "sites": [["Cu", "4a", 0, 0, 0], ["I", "4c", 0.25, 0.25, 0.25]], "relaxed_in": "r²SCAN+rVV10", "starting_structure": "a measured one from the Crystallography Open Database"}, "notes_on_the_results": {"notes": ["The DFT code calculated the crystal as relaxed in r²SCAN+rVV10, with no atom moved, in the dielectric-dependent hybrid DD-r²SCANH, which here is r²SCAN with 17.4% exact exchange at every range.", "Band gap in DD-r²SCANH, with spin–orbit coupling: 2.91 eV, direct, at Γ. Without the coupling the band gap is 3.12 eV."]}, "run_times": {"this_calculation": ["r²SCAN DFPT permittivity and Born charges with their ground state (2 atoms, 7×7×7 k-mesh, 8×8×8 k-mesh for the field's response in a reduced basis): 30 s on 4 vCPUs (Intel Xeon).", "r²SCAN-based global hybrid single point with band energies (2 atoms, 6×6×6 k-mesh, bands at 1 k-point): 8 s on 16 vCPUs (Intel Xeon).", "r²SCAN+SOC single point with band energies (2 atoms, 5×5×5 k-mesh, with a search for the band edges over many further k-points): 8 s on 4 vCPUs (Intel Xeon).", "r²SCAN-based global hybrid+SOC single point with band energies (2 atoms, 6×6×6 k-mesh, bands at 1 k-point): 30 s on 16 vCPUs (Intel Xeon).", "Together these used 13 vCPU-minutes."]}}